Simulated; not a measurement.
{"formula": "YScOSe2", "space_group": "P4/nmm", "property": "elastic stiffness", "method": {"name": "r²SCAN, from the stresses under strains of about 1% with the atoms relaxed, at 0 K", "program": "dft", "known_error": "In our tests of r²SCAN on semiconductors and insulators without moments, the bulk modulus was typically 6% from the measured one (167 crystals), and the shear modulus 4%, mostly too high (57). The strained cells have tetrahedra with Blöchl's correction."}, "notes": ["The constants are the independent ones, in Voigt's notation, with x along a and y in the plane of a and b.", "The first three moduli are a polycrystal's, as Hill's means of Reuss's and Voigt's bounds, and they give the sound speeds and the Debye temperature. The hydrostatic bulk modulus is a single crystal's, in the limit of zero pressure. The minimum conductivity is Cahill's estimate of what vibrations alone would carry in the same solid fully disordered, at high temperature, and isn't the crystal's.", "An elastically stable crystal can still have unstable vibrations."], "caution": "The crystal's structure or ground state is in some doubt; see the notes after the results.", "values": {"bulk_modulus_GPa": 78.6, "shear_modulus_GPa": 35.2, "young_modulus_GPa": 91.8, "poisson_ratio": 0.31, "elastically_stable": true, "elastic_constants_GPa": {"C11": 159, "C12": 49.5, "C13": 43.4, "C33": 123, "C44": 18.4, "C66": 61.3}, "density_g_per_cm3": 4.94, "hydrostatic_bulk_modulus_GPa": 77.9, "bulk_modulus_bounds_GPa": [77.9, 79.3], "shear_modulus_bounds_GPa": [30.4, 40.0], "universal_anisotropy_index": 1.6, "bulk_over_shear_modulus": 2.24, "young_moduli_along_x_y_z_GPa": [136, 136, 105], "linear_compressibilities_along_x_y_z_per_TPa": [3.63, 3.63, 5.57], "longitudinal_sound_speed_km_per_s": 5.04, "transverse_sound_speed_km_per_s": 2.67, "mean_sound_speed_km_per_s": 2.98, "debye_temperature_K": 323, "minimum_lattice_thermal_conductivity_W_per_m_K": 0.77}, "structure": {"origin_choice": 2, "cell": {"a": 3.865, "c": 13.837}, "sites": [["Y", "2c", 0.25, 0.25, 0.0808], ["Sc", "2c", 0.25, 0.25, 0.6204], ["O", "2a", 0.75, 0.25, 0], ["Se", "2c", 0.25, 0.25, 0.4105], ["Se", "2c", 0.25, 0.25, 0.7984]], "relaxed_in": "r²SCAN", "starting_structure": "a calculated one from the Alexandria database"}, "ground_state": {"method": "r²SCAN", "program": "dft", "energy_above_hull_meV_per_atom": 88, "magnetic_order": "none"}, "notes_on_the_results": {"notes": ["The remaining notes are on the crystal's structure and ground state.", "In r²SCAN, a gap as narrow as this crystal's is often half the real one, or less."]}, "run_times": {"this_property": ["r²SCAN relaxation in a fixed cell for the elastic constants, 4 runs (10 atoms, 1,620 k-points): from 28 s (4 steps) to 50 s (5 steps) on 16 vCPUs (AMD EPYC), summing to 2.6 min."]}}